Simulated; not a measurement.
{"formula": "Sr3Mg2In3", "space_group": "Immm", "property": "Bader charges", "method": {"name": "r²SCAN, with Bader's analysis of the density", "program": "our DFT code", "known_error": "In our tests on over 100 crystals, our DFT code's and VASP's mean charges of an element differed by 0.01 e in the median, and by about 0.3 e at most, in perchlorates, where our DFT code's match a calculation with all the electrons."}, "notes": ["Sites are numbered by element in the order of the structure's list, and are given only where an element's atoms differ by 0.05 e or more.", "A Bader charge is not an oxidation state: in a salt it's usually smaller, and in an alloy it also counts how the atoms share the space.", "Our own script averages the atoms' charges, and gives any maximum of the density on a bond between two like atoms of a non-metal or metalloid to those atoms.", "Electrons between the atoms, as in an electride, count as an atom's unless the density has a maximum there."], "values": {"mean_charges_e": {"Sr": 1.22, "Mg": 1.06, "In": -1.92}, "charges_of_unlike_sites_e": {"In1": -1.24, "In2": -2.26}, "mean_basin_volumes_Å3": {"Sr": 22.0, "Mg": 12.7, "In": 49.6}}, "structure": {"cell": {"a": 4.856, "b": 5.217, "c": 18.982}, "sites": [["Sr", "2a", 0, 0, 0], ["Sr", "4j", 0.5, 0, 0.3688], ["Mg", "4i", 0, 0, 0.245], ["In", "2c", 0.5, 0.5, 0], ["In", "4j", 0.5, 0, 0.1513]], "relaxed_in": "r²SCAN", "starting_structure": "a calculated one from the Alexandria database"}, "ground_state": {"method": "r²SCAN", "program": "our DFT code", "energy_above_hull_meV_per_atom": 103, "magnetic_order": "none"}, "notes_on_the_results": {"notes": ["The remaining notes are on the crystal's structure and ground state.", "Another structure of this formula, one from Alexandria in space group Cmcm, lies 72 meV per atom below the crystal."]}, "run_times": {"this_property": ["Our DFT code, r²SCAN single point with Bader charges (8 atoms, 392 k-points): 43 s on 4 vCPUs (Intel Xeon)."]}}